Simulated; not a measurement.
{"formula": "Ba2InP2", "space_group": "Cmc2_1", "property": "band gap", "method": {"name": "HSE06, without phonons or spin–orbit coupling, but for the values that name the coupling", "program": "dft", "known_error": "In our tests HSE06 closed several narrow gaps, of up to 0.3 eV, and an optical one of 0.75 eV. A zero can also be false where the real crystal has a lower symmetry."}, "notes": ["The change that spin–orbit coupling makes to the gap is from HSE06 made self-consistent with it."], "structure": {"cell": {"a": 4.315, "b": 16.432, "c": 8.984}, "sites": [["Ba", "4a", 0, 0.0465, 0], ["Ba", "4a", 0, 0.1896, 0.37], ["In", "4a", 0, 0.4015, 0.1659], ["P", "4a", 0, 0.1833, 0.7396], ["P", "4a", 0, 0.4562, 0.7857]], "relaxed_in": "r²SCAN+rVV10", "starting_structure": "a calculated one from the Alexandria database"}, "values": {"band_gap_eV": 0.0, "band_gap_with_spin_orbit_eV": 0.0}, "ground_state": {"method": "r²SCAN+rVV10", "program": "dft", "energy_above_hull_meV_per_atom": 104, "band_gap_eV": 0.0, "magnetic_order": "none"}, "notes_on_the_results": {"notes": ["The valence and conduction bands overlap, by at least 0.55 eV.", "With the coupling, the valence and conduction bands overlap, by at least 0.55 eV."]}, "run_times": {"this_property": ["HSE06 single point with band energies (10 atoms, 60 k-points, bands at 9 k-points): 25 s on 16 vCPUs (AMD EPYC).", "r²SCAN+SOC single point with band energies (10 atoms, 80 k-points, with a search for the band edges over many further k-points): 16 s on 16 vCPUs (AMD EPYC).", "HSE06+SOC single point with band energies (10 atoms, 60 k-points, bands at 2 k-points): 2.0 min on 32 vCPUs (AMD EPYC).", "r²SCAN single point, 2 runs (10 atoms): 11 s (48 k-points) and 25 s (270 k-points) on 4 vCPUs (Intel Xeon).", "r²SCAN single point with band energies, 3 runs (10 atoms, 160 k-points): from 11 s (bands at 38 k-points) to 25 s (bands at 447 k-points) on 16 vCPUs (AMD EPYC), summing to 51 s.", "r²SCAN single point with band energies (10 atoms, 160 k-points, bands at 10 k-points): 22 s on 4 vCPUs (Intel Xeon).", "Together these used 92 vCPU-minutes."]}}